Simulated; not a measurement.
{"formula": "NbAs", "space_group": "P6_3/mmc", "property": "plasma frequency and Fermi velocity", "method": {"name": "r²SCAN", "program": "The DFT code and BoltzTraP2 26.3.1", "known_error": "In our tests on 28 metals, its plasma frequencies missed the measured ones by 13% in the median and were mostly too high, most of all in the magnets Fe and FeSn, at 1.7 and 2.6 times the measured."}, "notes": ["BoltzTraP2 interpolated the bands from 3794 irreducible k-points. The sums over the Fermi surface are at 300 K, without spin–orbit coupling. The plasma frequency is Drude's, unscreened. All electrons are taken to have one mean free path λ, which isn't calculated. Correlations that make electrons heavier are left out."], "structure": {"cell": {"a": 3.412, "c": 6.974}, "sites": [["Nb", "2a", 0, 0, 0], ["As", "2c", "1/3", "2/3", 0.25]], "relaxed_in": "r²SCAN", "starting_structure": "a calculated one from the Alexandria database"}, "values": {"plasma_frequency_eV": 3.02, "rms_fermi_velocity_1e5_m_per_s": 3.51, "resistivity_times_mean_free_path_1e-16_ohm_m2": 22.1, "lowest_plasma_frequency_eV": 2.97, "highest_plasma_frequency_eV": 3.11, "resistivity_times_mean_free_path_along_best_axis_1e-16_ohm_m2": 21.8, "resistivity_times_mean_free_path_along_worst_axis_1e-16_ohm_m2": 22.2}, "ground_state": {"method": "r²SCAN", "program": "dft", "energy_above_hull_meV_per_atom": 77, "magnetic_order": "none"}, "notes_on_the_results": {"notes": ["The plasma frequency is 2.97 eV in the ab plane and 3.11 along c, with a root mean square of 3.02.", "The resistivity times λ is 22.2 × 10⁻¹⁶ Ω m² in the ab plane and 21.8 along c, with a harmonic mean of 22.1.", "The remaining notes are on the crystal's structure and ground state.", "The crystal lies 77 meV per atom above another structure of this formula, a measured one (COD 1537320) in space group I4_1md."]}, "run_times": {"this_property": ["r²SCAN single point with band energies, 7 runs (4 atoms, 864 k-points): from 8 s (bands at 96 k-points) to 13 s (bands at 320 k-points) on 4 vCPUs (AMD EPYC), summing to 75 s.", "r²SCAN single point with band energies, 3 runs (4 atoms, 864 k-points): from 10 s (bands at 1,897 k-points) to 11 s (bands at 1,400 k-points) on 16 vCPUs (AMD EPYC), summing to 31 s.", "BoltzTraP2, band interpolation and Boltzmann transport, 4 runs (4 atoms): from 5 s (5 bands, 96 irreducible k-points) to 19 s (5 bands, 1,400 irreducible k-points) on 4 vCPUs (AMD EPYC), summing to 36 s.", "BoltzTraP2, band interpolation and Boltzmann transport (4 atoms, 5 bands, 3,794 irreducible k-points): 88 s on 32 vCPUs (AMD EPYC).", "Together these used 63 vCPU-minutes."]}}